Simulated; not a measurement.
{"formula": "La2MgAlO6", "space_group": "R-3", "property": "magnetic ordering temperature, exchange couplings and magnons", "method": {"name": "r²SCAN linear response, with a classical Monte Carlo", "program": "The DFT code and UppASD 6.0.2"}, "notes": ["These values belong to the calculated collinear order, which may well not be the real one, and another order would have others.", "The spins are turned slightly, with all the electrons free to relax, and the energy is mapped on E = −Σ J e·e over pairs of unit vectors, so a positive J favours parallel spins.", "The Curie–Weiss temperature is much rougher than an ordering temperature, and can have the wrong sign where couplings compete.", "A coupling's neighbours are the number of such pairs that an atom of its first site has, on average.", "The remaining notes are on the crystal's structure and ground state.", "r²SCAN can give a metal moments that are too large, or that the real one lacks, and can choose the wrong order."], "caution": "Some of these results are doubtful; see the notes after them.", "values": {"curie_temperature_K": 146, "mean_field_temperature_K": 187, "curie_weiss_temperature_K": 187, "model_keeps_the_order": true, "magnon_bandwidth_meV": 806, "spin_wave_stiffness_meV_Å2": 846, "exchange_stiffness_pJ_per_m": 2.9, "mean_spins_with_what_they_induce_μB": {"O": 0.17}, "chief_couplings": [{"pair": "O–O", "distance_Å": 2.64, "neighbours": 2, "J_meV": 7.41}, {"pair": "O–O", "distance_Å": 2.71, "neighbours": 2, "J_meV": 1.83}, {"pair": "O–O", "distance_Å": 2.82, "neighbours": 2, "J_meV": 5.91}, {"pair": "O–O", "distance_Å": 2.93, "neighbours": 2, "J_meV": 1.23}, {"pair": "O–O", "distance_Å": 3.41, "neighbours": 1, "J_meV": 2.47}, {"pair": "O–O", "distance_Å": 3.45, "neighbours": 1, "J_meV": 2.3}, {"pair": "O–O", "distance_Å": 4.21, "neighbours": 2, "J_meV": 2.15}, {"pair": "O–O", "distance_Å": 4.9, "neighbours": 2, "J_meV": 1.7}, {"pair": "O–O", "distance_Å": 5.42, "neighbours": 4, "J_meV": 1.68}, {"pair": "O–O", "distance_Å": 5.42, "neighbours": 2, "J_meV": -0.33}]}, "structure": {"cell": {"a": 5.522, "c": 13.168}, "sites": [["La", "6c", 0, 0, 0.2506], ["Mg", "3a", 0, 0, 0], ["Al", "3b", 0, 0, 0.5], ["O", "18f", 0.0137, 0.4467, 0.2476]], "relaxed_in": "r²SCAN", "starting_structure": "a calculated one from the Alexandria database"}, "ground_state": {"method": "r²SCAN", "program": "dft", "energy_above_hull_meV_per_atom": 89, "magnetic_order": "ferromagnetic"}, "notes_on_the_results": {"notes": ["No d or f shell in it has a moment of over 0.25 μB, so the model takes the atoms with the largest moments for its spins. Such moments needn't act as rigid spins, so its temperatures may be far off.", "An oxide or a halide without a gap is often a false metal, whose couplings can be far from the real crystal's.", "In this calculation it is a metal.", "All of one atom's couplings add up to: O +48.4 meV. The model fades them out between 12 and 24 Å, and each sum is of the faded ones, though the chief couplings are given whole.", "In the model this order is stable against every small turn, so no spiral, canting or other order lies lower.", "Moments this small change their size as they turn, which the model leaves out, so the temperatures may be wrong by a factor of two or more.", "The magnons are from linear spin-wave theory without anisotropy. Their stiffness is the geometric mean of three principal values that run from 780 to 990 meV Å². The higher magnons would be broadened by the electrons' spin flips. The model holds these small moments at a fixed size, so its magnons may be far off.", "The response is on a k-mesh of 729 points, with a smearing of 0.1 eV.", "A metal's distant couplings converge slowly. In our test on 142 metals of up to 16 atoms, by the force theorem, a k-mesh 1.5 times as fine, with the couplings faded out by 36 Å, changed the mean-field temperature by a median 1%. It changed those stiffnesses and magnon speeds that we would give as values by a median 3%, and one in ten by over 14%, and it reversed the order's stability against small turns in 9 of the metals.", "The remaining notes are on the crystal's structure and ground state.", "The crystal's carriers and moments are those of holes in its anions' p bands. A functional without exact exchange spreads such holes too far, and so can a hybrid on the same symmetric structure. A real crystal would probably trap them, on single anions or in bonds between two, and not be a magnetic metal."]}, "run_times": {"this_property": ["r²SCAN single point (10 atoms, 5×5×5 k-mesh, spin-polarised, light settings): 11 s on 4 vCPUs (Intel Xeon).", "r²SCAN single point with exchange couplings (10 atoms, 9×9×9 k-mesh, spin-polarised): 5.6 min on 8 vCPUs (Intel Xeon).", "UppASD, classical Heisenberg Monte Carlo temperature scan with the model's ground state and spin waves (6 spins and 9,054 couplings per cell, supercells of some thousands of spins): 5.6 min on 4 vCPUs (AMD EPYC).", "Together these used 68 vCPU-minutes."]}}